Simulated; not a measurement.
{"formula": "Ti8ON7", "space_group": "Fm-3m", "property": "optical response and colour of a metal", "method": {"name": "r²SCAN", "program": "dft", "known_error": "In our tests on 21 metals, its reflectance near 633 nm missed the measured one by 4 percentage points in the median, but by 19 to 28 in copper, TiN and AuAl₂, and in an earlier test by 38 in VN."}, "notes": ["The spectrum is that of independent particles, without local fields or spin–orbit coupling. The free electrons' damping isn't calculated, but taken as 0.1 eV. The transitions between bands are smeared by 0.1 eV, and their lifetimes, which would smooth peaks and dips, are left out.", "A reflectance is a flat surface's at normal incidence, and the colour is that of its mirror reflection in daylight. They and ε are means over polarisations. The film is free-standing and has that mean ε, and the sunlight is AM1.5G. The sphere is far smaller than the wavelength, and a value for a range is a mean over photon energy.", "The lowest plasmon is taken as the first energy at which ε₁ rises through zero with an ε₂ under 2, or under 5 if that zero is sharp. The strongest peak of energy loss can lie far higher."], "values": {"unscreened_plasma_energy_of_free_electrons_eV": 4.57, "lowest_plasmon_eV": 3.12, "interband_onset_eV": null, "width_of_clear_window_above_plasmon_eV": 0.0, "reflectance_percent": {"450 nm": 49, "550 nm": 72, "633 nm": 79, "650 nm": 80}, "permittivity_at_633_nm": {"ε1": -14, "ε2": 7.2}, "interband_ε2": {"0.5 eV": 72, "0.75 eV": 82, "1 eV": 65, "1.25 eV": 26, "1.5 eV": 15, "2 eV": 6.4, "3 eV": 2.8, "5 eV": 5.4}, "plasmonic_quality_−ε1/ε2_at_633_nm": 1.9, "colour_CIELAB": {"L*": 88, "a*": -2, "b*": 20, "C*": 20}, "sunlight_absorbed_by_an_opaque_piece_percent": 27, "daylight_through_a_10_nm_film_percent": 50, "absorption_of_a_small_sphere_in_water_um2_per_um3": {"400 to 700 nm": 44, "700 to 1350 nm": 2.8}, "mean_interband_ε2_from_800_to_2500_nm": 53}, "structure": {"cell": {"a": 8.483}, "sites": [["Ti", "8c", 0.25, 0.25, 0.25], ["Ti", "24e", 0.2612, 0, 0], ["O", "4a", 0, 0, 0], ["N", "4b", 0.5, 0.5, 0.5], ["N", "24d", 0, 0.25, 0.25]], "relaxed_in": "r²SCAN", "starting_structure": "an ordered model of a disordered alloy, made by putting other elements into a structure from the Materials Project or the Crystallography Open Database and relaxing it with the learned potential PET-OMat"}, "ground_state": {"method": "r²SCAN", "program": "dft", "energy_above_hull_meV_per_atom": 2, "magnetic_order": "none"}, "notes_on_the_results": {"notes": ["With the transitions between bands, the lowest plasmon lies at 3.12 eV, where the mean ε₁ rises through zero and ε₂, with the free electrons' part, is 2.6. With such a loss a zero counts only if its width is under a fifth of its energy, and this one's width is 0.62 eV.", "Up to 8 eV, the mean ε₂ of the transitions between bands has a local peak of 9.3 at 5.9 eV. It is already over 1 at 0.3 eV, the lowest energy that is looked at, so no onset is given. It is over 1 at the plasmon, so no clear window, in which it would stay under 1, opens there.", "Between 0.5 and 5 eV, a small sphere of it in water absorbs with its most prominent peak at 2.72 eV, where its cross-section for each volume is 82 μm² per μm³ and ε is −3.0 + 3.4i. The sphere's plasmon needs ε₁ near −3.5 and a small ε₂."]}, "run_times": {"this_property": ["r²SCAN single point with independent-particle optics (16 atoms, 432 k-points, 93 empty bands): 13 min on 4 vCPUs (AMD EPYC)."]}}